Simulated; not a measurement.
{"formula": "C10H14Cl4CoN4", "space_group": "C2/c", "property": "magnetic ground state among collinear orders", "method": {"name": "r²SCAN+rVV10", "program": "dft", "known_error": "On insulators without a U in our tests, it told rightly whether a magnet has a net moment or is an antiferromagnet in 124 of 135, missed measured ordered moments by 0.4 μB on average, and gave an order to 9 of 22 that really have none. Its competing phases and elements may have used any of our builds. Put on one zero, their energies agreed within 0.13 meV per atom in nine of ten, but about one magnetic run in fifty ended in another state."}, "notes": ["The moments are spins alone, and a site's is that within a sphere whose radius is about 0.4 of its atom's shortest bond.", "A label such as Cl1 counts that element's sites, in the structure's order.", "This is the lowest state found from ten collinear starts.", "Without a U, the gap in r²SCAN+rVV10 of a compound with moments on an open d shell can be several times too narrow."], "caution": "Some of these results are doubtful; see the notes after them.", "structure": {"cell": {"a": 7.995, "b": 14.2, "c": 13.261, "beta": 96.27}, "sites": [["Co", "4e", 0, 0.0417, 0.25], ["C", "8f", 0.0097, 0.2735, 0.4748], ["C", "8f", 0.0127, 0.3301, 0.3913], ["C", "8f", 0.0786, 0.4149, 0.1174], ["C", "8f", 0.085, 0.3009, 0.9465], ["C", "8f", 0.1673, 0.4404, 0.0395], ["N", "8f", 0.0991, 0.2487, 0.8647], ["N", "8f", 0.1679, 0.3844, 0.9568], ["H", "8f", 0.0372, 0.1862, 0.8572], ["H", "8f", 0.0787, 0.2077, 0.482], ["H", "8f", 0.0871, 0.3081, 0.332], ["H", "8f", 0.0808, 0.4606, 0.1827], ["H", "8f", 0.1612, 0.2736, 0.8073], ["H", "8f", 0.2338, 0.408, 0.9], ["H", "8f", 0.2402, 0.5044, 0.0379], ["Cl", "8f", 0.1031, 0.0504, 0.6323], ["Cl", "8f", 0.2227, 0.1331, 0.304]], "relaxed_in": "r²SCAN+rVV10", "starting_structure": "a measured one from the Crystallography Open Database"}, "values": {"magnetic_order": "ferromagnetic", "kind_of_order_is_decided_in_this_method": false, "net_moment_μB_per_formula_unit": 3.0, "magnetisation_T": 0.093, "site_moments_μB": {"Co": 2.49, "Cl1": 0.06, "Cl2": 0.06}}, "ground_state": {"method": "r²SCAN+rVV10", "program": "dft", "energy_above_hull_meV_per_atom": 164}, "notes_on_the_results": {"notes": ["The lowest orders that were compared lie within 1 meV per magnetic atom of each other, so in this method the crystal would order only below about 10 K, if at all, unless other pairs of spins couple more strongly.", "The magnetic order is undecided, since the lowest states are too close to rank with confidence. One of them has opposed spins and no net moment, and the values are for another."]}}